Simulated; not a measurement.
{"formula": "HgIn2SnI4", "space_group": "C2/m", "property": "band gap", "method": {"name": "HSE06, without phonons or spin–orbit coupling, but for the values that name the coupling", "program": "dft", "known_error": "In our tests on 31 oxides and halides of Zn, Cd, Ga, In, Ge, Sn or Sb, HSE06's gap was nearly always narrower than the measured one, by 0.55 eV on average."}, "notes": ["The change that spin–orbit coupling makes to the gap is from HSE06 made self-consistent with it.", "Coordinates of k are in the reciprocal axes of the conventional cell."], "values": {"band_gap_eV": 1.27, "gap_type": "indirect", "valence_top_at": "zone-boundary point k = (1, 0, 0)", "conduction_bottom_at": "zone-boundary point k = (0.5, 0.5, −0.5)", "least_direct_gap_eV": 1.51, "least_direct_gap_at": "zone-boundary point k = (0.5, 0.5, −0.5)", "band_gap_with_spin_orbit_eV": 1.15, "least_direct_gap_with_spin_orbit_eV": 1.39}, "structure": {"cell": {"a": 13.576, "b": 4.653, "c": 9.989, "beta": 112.21}, "sites": [["Hg", "2a", 0, 0, 0], ["In", "4i", 0.336, 0, 0.8246], ["Sn", "2d", 0, 0.5, 0.5], ["I", "4i", 0.1238, 0, 0.4183], ["I", "4i", 0.3376, 0, 0.1763]], "relaxed_in": "r²SCAN+rVV10", "starting_structure": "a calculated one from the Alexandria database"}, "ground_state": {"method": "r²SCAN+rVV10", "program": "dft", "energy_above_hull_meV_per_atom": 22, "band_gap_eV": 1.05, "band_gap_with_spin_orbit_eV": 0.94, "magnetic_order": "none"}, "run_times": {"this_property": ["HSE06 single point with band energies (8 atoms, 60 k-points, bands at 6 k-points): 15 s on 16 vCPUs (AMD EPYC).", "HSE06 single point (8 atoms, 16 k-points): 10 s on 16 vCPUs (Intel Xeon).", "HSE06+SOC single point (8 atoms, 16 k-points): 22 s on 16 vCPUs (AMD EPYC).", "Together these used 13 vCPU-minutes."]}}